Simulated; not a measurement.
{"formula": "Cs5P5Se12", "space_group": "P-4", "property": "the gap and the moments in a hybrid functional", "method": {"name": "a hybrid functional, starting from the crystal as relaxed in r²SCAN+rVV10", "program": "dft", "settings": {"hybrid": "r2SCANh"}, "run_in": "r²SCANh", "as_run": ["The DFT code calculated the crystal as relaxed in r²SCAN+rVV10, with no atom moved, in r²SCANh, which has 10% exact exchange at every range, with the rest of exchange and correlation from r²SCAN."], "in_general": "Bands and any moments are made self-consistent in the hybrid from the ground state's magnetic order, with atoms held and without spin–orbit coupling. The less a crystal screens, the more exact exchange it needs. In our tests against 125 nonmagnetic solids' measured gaps, HSE06 was mostly nearer where PBE0 gave under 5 eV, which averaged 0.5 too wide. PBE0 was nearer above. Beyond 6.5 eV both fell short. The DFT code gives the levels and the moments, and our own scripts find the band edges among them."}, "notes": ["The DFT code calculated the crystal as relaxed in r²SCAN+rVV10, with no atom moved, in r²SCANh, which has 10% exact exchange at every range, with the rest of exchange and correlation from r²SCAN."], "values": {"band_gap_by_r²SCANh_in_eV": 2.25}, "structure": {"cell": {"a": 13.877, "c": 7.524}, "sites": [["Cs", "2e", 0, 0, 0.2478], ["Cs", "4h", 0.0334, 0.3239, 0.2541], ["Cs", "4h", 0.3141, 0.3455, 0.7299], ["P", "2g", 0, 0.5, 0.7555], ["P", "4h", 0.1132, 0.7444, 0.7469], ["P", "4h", 0.2016, 0.6066, 0.7328], ["Se", "4h", 0.0352, 0.314, 0.7487], ["Se", "4h", 0.1301, 0.5209, 0.9577], ["Se", "4h", 0.1487, 0.8231, 0.5071], ["Se", "4h", 0.151, 0.816, 0.9925], ["Se", "4h", 0.1629, 0.5335, 0.4888], ["Se", "4h", 0.3508, 0.6292, 0.782]], "relaxed_in": "r²SCAN+rVV10", "starting_structure": "a measured one from the Crystallography Open Database"}, "notes_on_the_results": {"notes": ["Band gap (r²SCANh): 2.25 eV, indirect, from Γ to M. The least direct gap is 2.43 eV, at Γ. r²SCAN+rVV10's own gap is 1.72 eV, and its least direct gap is 1.86 eV."]}, "run_times": {"this_calculation": ["r²SCANh single point with band energies (44 atoms, 4 k-points, bands at 4 k-points): 1.7 min on 32 vCPUs (AMD EPYC)."]}}